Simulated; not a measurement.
{"formula": "Ca3MnSc3Se8", "space_group": "R-3m", "property": "relaxed structure and formation energy", "method": {"name": "r²SCAN", "program": "dft", "known_error": "On magnetic metals in our tests, it missed measured formation enthalpies by 0.08 eV per atom and volumes by 2% on average. Its competing phases and elements may have used any of our builds. Put on one zero, their energies agreed within 0.13 meV per atom in nine of ten, but about one magnetic run in fifty ended in another state."}, "notes": ["A learned potential took the relaxation's first steps, and DFT finished it. No distortion of lower symmetry was looked for, except any that an order of spins or orbitals brings, so the crystal may be unstable against one.", "The hull is built from a list of measured and predicted phases of these elements, in the same method. Most of those were relaxed by a learned potential and then loosely by DFT, which in a few left the potential's cell as it was.", "In our tests the cohesive energies of 22 transition metals missed by 0.4 eV per atom on average, and a compound carries its elements' errors in proportion.", "The states at the Fermi level are averaged over about 0.1 eV.", "A label such as Se1 counts that element's sites, in the structure's order.", "Our list of phases has no other structure of this formula, so none was compared.", "Without a U, r²SCAN can turn an insulating sulfide or selenide with moments into a metal, as r²SCAN did GaV₄S₈ in our tests, though most such metals had no gap in HSE06 either.", "r²SCAN can give a metal moments that are too large, or that the real one lacks, and can choose the wrong order."], "caution": "Some of these results are doubtful; see the notes after them.", "structure": {"cell": {"a": 7.885, "c": 20.011}, "sites": [["Ca", "9d", 0.5, 0, 0.5], ["Mn", "3a", 0, 0, 0], ["Sc", "9e", 0.5, 0, 0], ["Se", "6c", 0, 0, 0.2563], ["Se", "18h", 0.1651, 0.8349, 0.5908]], "relaxed_in": "r²SCAN", "before_relaxation": {"source": "a calculated one from the Alexandria database", "space_group": "R-3m", "cell": {"a": 7.907, "c": 20.113}, "sites": [["Ca", "9d", 0.5, 0, 0.5], ["Mn", "3a", 0, 0, 0], ["Sc", "9e", 0.5, 0, 0], ["Se", "6c", 0, 0, 0.2563], ["Se", "18h", 0.1654, 0.8346, 0.5911]]}}, "values": {"formation_energy_eV_per_atom": -1.918, "energy_above_hull_meV_per_atom": 60, "cohesive_energy_eV_per_atom": 4.7, "band_gap_eV": 0.0, "states_at_fermi_level_per_eV_per_atom": 0.24, "unenhanced_sommerfeld_coefficient_mJ_per_K2_per_mol_of_atoms": 0.57, "density_g_per_cm3": 4.35, "volume_Å3_per_atom": 23.94, "magnetic_order": "antiferromagnetic", "kind_of_order_is_decided_in_this_method": false, "net_moment_μB_per_formula_unit": 0.0, "dimensions_of_bonding": 3, "is_polar": false, "nearest_neighbours_Å": {"Sc–Se": 2.73, "Mn–Se": 2.75, "Ca–Se": 2.9}, "neighbours": {"Ca": "6 Se (2 at 2.90 and 4 at 2.92 Å) [CaSe₆ octahedron, angles 85 to 95°]", "Mn": "6 Se at 2.75 Å [MnSe₆ octahedron]", "Sc": "6 Se (4 at 2.73 and 2 at 2.75 Å) [ScSe₆ octahedron]", "Se1": "3 Sc at 2.75 Å and 3 Ca at 2.90 Å", "Se2": "2 Sc at 2.73 Å, 1 Mn at 2.75 Å and 2 Ca at 2.92 Å"}, "shortest_distances_of_other_pairs_Å": {"Ca–Ca": 3.94, "Mn–Sc": 3.94, "Sc–Sc": 3.94}, "lowest_mixture_of_other_formulas": [{"formula": "CaSe", "space_group": "Fm-3m", "share_of_atoms": 0.4, "formation_energy_eV_per_atom": -2.324, "structure_is_from": "the Materials Project"}, {"formula": "Sc2Se3", "space_group": "Fddd", "share_of_atoms": 0.333, "formation_energy_eV_per_atom": -1.97, "structure_is_from": "the Materials Project"}, {"formula": "MnSc2Se4", "space_group": "Fd-3m", "share_of_atoms": 0.233, "formation_energy_eV_per_atom": -1.679, "structure_is_from": "the Materials Project"}, {"formula": "Mn", "share_of_atoms": 0.033}], "energy_above_that_mixture_meV_per_atom": 60}, "notes_on_the_results": {"notes": ["Through its 6 Se, Ca shares edges with 4 Ca, 2 Mn and 4 Sc, and corners with 6 Sc. Through its 6 Se, Mn shares edges with 6 Ca and 6 Sc. Through its 6 Se, Sc shares edges with 4 Ca, 2 Mn and 4 Sc, and corners with 6 Ca.", "The formation energy is relative to fcc Ca, antiferromagnetic δ-Mn (lower in r²SCAN than its usual form), hcp Sc (ferromagnetic in r²SCAN, unlike the real metal; the moments lower that metal by about 40 meV per Sc atom) and trigonal Se.", "The magnetic order is undecided, since the lowest states are too close to rank with confidence.", "Its Fermi level lies about 0.5 eV above a gap of about 0.5 eV, with 2 electrons between them for every 30 atoms."]}, "run_times": {"relaxation_and_ground_state": ["The learned potential PET-OMat, first guess at the structure, which DFT may not use (15 atoms): 9 s on 4 vCPUs (AMD EPYC).", "r²SCAN single point, 2 runs (15 atoms, spin-polarised): 23 s (3×3×3 k-mesh) and 49 s (4×4×4 k-mesh, light settings) on 4 vCPUs (Intel Xeon).", "r²SCAN single point, 13 runs (spin-polarised): from 13 s (15 atoms, 128 k-points, light settings) to 74 s (30 atoms, 200 k-points) on 16 vCPUs, summing to 6.0 min.", "r²SCAN relaxation (15 atoms, 5×5×5 k-mesh, spin-polarised, 5 steps): 26 s on 16 vCPUs (Intel Xeon).", "r²SCAN single point with band energies (30 atoms, 200 k-points, bands at 56 k-points, spin-polarised): 2.2 min on 16 vCPUs (Intel Xeon).", "Together these used 2.4 vCPU-hours."]}}